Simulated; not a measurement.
{"formula": "C18H28CoN14O2S2", "space_group": "P-1", "property": "band gap", "method": {"name": "HSE06, without phonons or spin–orbit coupling", "program": "dft", "known_error": "In our tests on 44 magnetic insulators of 3d metals, HSE06 missed the measured gap, mostly an edge of absorption, by 0.7 eV on average, and was usually too wide."}, "notes": ["The least direct gap is taken within one spin.", "HSE06's band edges were sought on its k-mesh, at points where the ground state's bands lie at or near their edges, and where its own levels pointed to a narrower gap. So a place that symmetry doesn't fix is usually taken from those bands, and is only rough.", "Excitations within a partly filled d shell can absorb light far below this gap.", "Coordinates of k are in the reciprocal axes of the conventional cell.", "The remaining notes are on the crystal's structure and ground state.", "r²SCAN+rVV10 can choose the wrong magnetic order, or give one to a crystal that really has none."], "caution": "The crystal's structure or ground state is in some doubt; see the notes after the results.", "structure": {"cell": {"a": 7.501, "b": 8.992, "c": 10.291, "alpha": 114.85, "beta": 91.24, "gamma": 94.48}, "sites": [["Co", "1a", 0, 0, 0], ["C", "2i", 0.0739, 0.8276, 0.675], ["C", "2i", 0.1488, 0.0835, 0.7565], ["C", "2i", 0.1541, 0.685, -0.0035], ["C", "2i", 0.2679, 0.0893, 0.5325], ["C", "2i", 0.3185, 0.2639, 0.1553], ["C", "2i", 0.3913, 0.0387, 0.1478], ["C", "2i", 0.4082, 0.509, 0.5309], ["C", "2i", 0.4157, 0.5547, 0.6912], ["C", "2i", 0.4706, 0.0866, 0.5354], ["O", "2i", -0.0114, 0.4251, 0.6921], ["N", "2i", 0.0641, 0.7696, 0.9676], ["N", "2i", 0.0786, 0.9695, 0.7954], ["N", "2i", 0.1358, 0.8484, 0.564], ["N", "2i", 0.183, 0.0124, 0.6178], ["N", "2i", 0.2607, 0.1052, 0.1023], ["N", "2i", 0.4758, 0.2901, 0.2283], ["N", "2i", 0.4756, 0.853, 0.7746], ["H", "2i", 0.0627, 0.5643, 0.2193], ["H", "2i", 0.0261, 0.7084, 0.67], ["H", "2i", 0.0752, 0.6736, 0.3823], ["H", "2i", 0.1736, 0.2142, 0.8234], ["H", "2i", 0.2086, 0.0236, 0.423], ["H", "2i", 0.2296, 0.215, 0.5762], ["H", "2i", 0.2498, 0.3588, 0.1433], ["H", "2i", 0.2818, 0.5645, 0.7312], ["H", "2i", 0.3221, 0.3932, 0.4781], ["H", "2i", 0.3406, 0.601, 0.5101], ["H", "2i", 0.3893, 0.9093, 0.1227], ["H", "2i", 0.4738, 0.8509, 0.3532], ["H", "2i", 0.4773, 0.8414, 0.5209], ["H", "2i", 0.4779, 0.463, 0.7161], ["S", "2i", 0.2859, 0.5729, 0.0358]], "relaxed_in": "r²SCAN+rVV10", "starting_structure": "a measured one from the Crystallography Open Database"}, "values": {"band_gap_eV": 3.9, "gap_type": "indirect", "valence_top_at": "Γ", "conduction_bottom_at": "near k = (0.33, 0.17, 0.08)", "least_direct_gap_eV": 3.93, "least_direct_gap_at": "near k = (0.22, 0.17, 0)"}, "ground_state": {"method": "r²SCAN+rVV10", "program": "dft", "energy_above_hull_meV_per_atom": 196, "band_gap_eV": 1.5, "magnetic_order": "ferromagnetic", "kind_of_order_is_decided_in_this_method": false}, "notes_on_the_results": {"notes": ["Both edges belong to the minority spin.", "The remaining notes are on the crystal's structure and ground state.", "Its volume ends 6% smaller than in the measured structure from which it began. The calculation leaves out thermal and zero-point expansion.", "The magnetic order is undecided, since the lowest states are too close to rank with confidence. The spins lie 7.5 Å or more apart and hardly couple, so they would be paramagnetic at all but the lowest temperatures.", "With one of its ions in another spin state, the crystal lies about as low, and the real one may be in that state."]}, "run_times": {"this_property": ["HSE06 single point with band energies (65 atoms, 12 k-points, bands at 7 k-points, spin-polarised): 1.7 min on 32 vCPUs (AMD EPYC)."]}}